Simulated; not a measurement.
{"series": "Core levels after a step on β-Si₃N₄(0001) with 6.0 NH₂ and 6.0 NH per nm²: SiH(NMe₂)₃ loses one NMe₂ after another, the first as it arrives from the gas", "what_changes": "the number of ligands already lost", "about": "These values are gathered from the members' own records, and the series may have further members that aren't given here. A pair of members is compared in the methods that have both. The methods disagree on it if two put it in opposite orders, each by more than any stated margin, and it's otherwise too close to tell if one is within that margin. Signs are counted likewise. A percentage is null where the mean size is within the margin. Agreement between methods doesn't show that they're right.", "quantities": [{"quantity": "Si 2p3/2 binding energy from the clean face's vacuum level, in eV", "methods_and_checks": ["Plane-wave PAW DFT in VASP 6.6.1, as the difference of total energies with and without a core hole, corrected on a surface for the hole's periodic images. Each functional takes the same structure, which r²SCAN+rVV10 in our DFT code relaxed, mostly from a learned potential's proposal. Each element's binding energies are tied to one measured line, so the functionals' agreement on their size shows little, and it's their changes between members that test them. The runs have a frozen core, and on our test molecules r²SCAN's 2p shifts of Al, Si, P and S were on average 6 to 7% larger than all-electron PySCF's, by up to 0.6 eV, and some metals' were off by as large a share or more. A small shift whose initial- and final-state parts nearly cancel can be off by a larger one. A member with unlike atoms of an element gives the sort that its note names. Unless the quantity names an element, that atom can be of another element from one member to the next, as the one that binds comes first. Outside metals each face has its own zero, its vacuum level, so a change of binding energy between faces includes that of their potentials, and spectra wouldn't show it as it stands. Members can differ in their site and coverage, and their own records have the known errors."], "members": [{"member": "0", "note": "2p3/2 of Si in C4H13N2Si, bonded to H and 2 N, and to N of the surface; its sort is unchecked against measurements", "r²SCAN": 105.12, "HSE06": 105.14, "PBEsol": 105.01}, {"member": "1", "note": "2p3/2 of Si in C2H7NSi, bonded to H and N, and to 2 N of the surface; its sort is unchecked against measurements", "r²SCAN": 104.83, "HSE06": 104.86, "PBEsol": 104.73}], "agreement": {"margin": 0.1, "all methods": {"on_each_member's_sign": {"agree": 2, "disagree": 0}, "on_each_pair's_order": {"agree": 1, "disagree": 0}}, "HSE06 against r²SCAN": {"on_each_member's_sign": {"agree": 2, "disagree": 0}, "on_each_pair's_order": {"agree": 1, "disagree": 0}, "mean_difference": 0.025, "mean_absolute_difference_as_percent_of_the_mean_size": 0.0, "mean_absolute_difference_in_changes_between_members_as_percent_of_their_mean_size": 3.4}, "PBEsol against r²SCAN": {"on_each_member's_sign": {"agree": 2, "disagree": 0}, "on_each_pair's_order": {"agree": 1, "disagree": 0}, "mean_difference": -0.105, "mean_absolute_difference_as_percent_of_the_mean_size": 0.1, "mean_absolute_difference_in_changes_between_members_as_percent_of_their_mean_size": 3.4}}}, {"quantity": "N 1s binding energy from the clean face's vacuum level, in eV", "methods_and_checks": ["Plane-wave PAW DFT in VASP 6.6.1, as the difference of total energies with and without a core hole, corrected on a surface for the hole's periodic images. Each functional takes the same structure, which r²SCAN+rVV10 in our DFT code relaxed, mostly from a learned potential's proposal. Each element's binding energies are tied to one measured line, so the functionals' agreement on their size shows little, and it's their changes between members that test them. The runs have a frozen core, and on our test molecules r²SCAN's 2p shifts of Al, Si, P and S were on average 6 to 7% larger than all-electron PySCF's, by up to 0.6 eV, and some metals' were off by as large a share or more. A small shift whose initial- and final-state parts nearly cancel can be off by a larger one. A member with unlike atoms of an element gives the sort that its note names. Unless the quantity names an element, that atom can be of another element from one member to the next, as the one that binds comes first. Outside metals each face has its own zero, its vacuum level, so a change of binding energy between faces includes that of their potentials, and spectra wouldn't show it as it stands. Members can differ in their site and coverage, and their own records have the known errors."], "members": [{"member": "0", "note": "1s of N in C4H13N2Si, bonded to 2 C and Si; its sort is unchecked against measurements", "r²SCAN": 402.66, "HSE06": 402.67, "PBEsol": 402.78}, {"member": "1", "note": "1s of N in C2H7NSi, bonded to 2 C and Si; its sort is unchecked against measurements", "r²SCAN": 402.4, "HSE06": 402.41, "PBEsol": 402.53}], "agreement": {"margin": 0.1, "all methods": {"on_each_member's_sign": {"agree": 2, "disagree": 0}, "on_each_pair's_order": {"agree": 1, "disagree": 0}}, "HSE06 against r²SCAN": {"on_each_member's_sign": {"agree": 2, "disagree": 0}, "on_each_pair's_order": {"agree": 1, "disagree": 0}, "mean_difference": 0.01, "mean_absolute_difference_as_percent_of_the_mean_size": 0.0, "mean_absolute_difference_in_changes_between_members_as_percent_of_their_mean_size": 0.0}, "PBEsol against r²SCAN": {"on_each_member's_sign": {"agree": 2, "disagree": 0}, "on_each_pair's_order": {"agree": 1, "disagree": 0}, "mean_difference": 0.125, "mean_absolute_difference_as_percent_of_the_mean_size": 0.0, "mean_absolute_difference_in_changes_between_members_as_percent_of_their_mean_size": 3.8}}}, {"quantity": "C 1s binding energy from the clean face's vacuum level, in eV", "methods_and_checks": ["Plane-wave PAW DFT in VASP 6.6.1, as the difference of total energies with and without a core hole, corrected on a surface for the hole's periodic images. Each functional takes the same structure, which r²SCAN+rVV10 in our DFT code relaxed, mostly from a learned potential's proposal. Each element's binding energies are tied to one measured line, so the functionals' agreement on their size shows little, and it's their changes between members that test them. The runs have a frozen core, and on our test molecules r²SCAN's 2p shifts of Al, Si, P and S were on average 6 to 7% larger than all-electron PySCF's, by up to 0.6 eV, and some metals' were off by as large a share or more. A small shift whose initial- and final-state parts nearly cancel can be off by a larger one. A member with unlike atoms of an element gives the sort that its note names. Unless the quantity names an element, that atom can be of another element from one member to the next, as the one that binds comes first. Outside metals each face has its own zero, its vacuum level, so a change of binding energy between faces includes that of their potentials, and spectra wouldn't show it as it stands. Members can differ in their site and coverage, and their own records have the known errors."], "members": [{"member": "0", "note": "1s of C in C4H13N2Si, bonded to 3 H and N; its sort is unchecked against measurements", "r²SCAN": 290.24, "HSE06": 290.24, "PBEsol": 290.19}, {"member": "1", "note": "1s of C in C2H7NSi, bonded to 3 H and N; its sort is unchecked against measurements", "r²SCAN": 289.94, "HSE06": 289.95, "PBEsol": 289.89}], "agreement": {"margin": 0.1, "all methods": {"on_each_member's_sign": {"agree": 2, "disagree": 0}, "on_each_pair's_order": {"agree": 1, "disagree": 0}}, "HSE06 against r²SCAN": {"on_each_member's_sign": {"agree": 2, "disagree": 0}, "on_each_pair's_order": {"agree": 1, "disagree": 0}, "mean_difference": 0.005, "mean_absolute_difference_as_percent_of_the_mean_size": 0.0, "mean_absolute_difference_in_changes_between_members_as_percent_of_their_mean_size": 3.3}, "PBEsol against r²SCAN": {"on_each_member's_sign": {"agree": 2, "disagree": 0}, "on_each_pair's_order": {"agree": 1, "disagree": 0}, "mean_difference": -0.05, "mean_absolute_difference_as_percent_of_the_mean_size": 0.0, "mean_absolute_difference_in_changes_between_members_as_percent_of_their_mean_size": 0.0}}}, {"quantity": "shift from the substrate's own line, of a surface atom that the species has changed, in eV", "methods_and_checks": ["Plane-wave PAW DFT in VASP 6.6.1, as the difference of total energies with and without a core hole, corrected on a surface for the hole's periodic images. Each functional takes the same structure, which r²SCAN+rVV10 in our DFT code relaxed, mostly from a learned potential's proposal. Each element's binding energies are tied to one measured line, so the functionals' agreement on their size shows little, and it's their changes between members that test them. The runs have a frozen core, and on our test molecules r²SCAN's 2p shifts of Al, Si, P and S were on average 6 to 7% larger than all-electron PySCF's, by up to 0.6 eV, and some metals' were off by as large a share or more. A small shift whose initial- and final-state parts nearly cancel can be off by a larger one. A member with unlike atoms of an element gives the sort that its note names. Unless the quantity names an element, that atom can be of another element from one member to the next, as the one that binds comes first. Outside metals each face has its own zero, its vacuum level, so a change of binding energy between faces includes that of their potentials, and spectra wouldn't show it as it stands. Members can differ in their site and coverage, and their own records have the known errors."], "members": [{"member": "0", "note": "1s of surface N bonded to H and Si, and to Si of the species; its sort is unchecked against measurements", "r²SCAN": 0.99, "HSE06": 0.97, "PBEsol": 0.93}, {"member": "1", "note": "1s of surface N bonded to H and Si, and to Si of the species; its sort is unchecked against measurements", "r²SCAN": 0.71, "HSE06": 0.69, "PBEsol": 0.65}], "agreement": {"margin": 0.1, "all methods": {"on_each_member's_sign": {"agree": 2, "disagree": 0}, "on_each_pair's_order": {"agree": 1, "disagree": 0}}, "HSE06 against r²SCAN": {"on_each_member's_sign": {"agree": 2, "disagree": 0}, "on_each_pair's_order": {"agree": 1, "disagree": 0}, "mean_difference": -0.02, "mean_absolute_difference_as_percent_of_the_mean_size": 2.4, "mean_absolute_difference_in_changes_between_members_as_percent_of_their_mean_size": 0.0}, "PBEsol against r²SCAN": {"on_each_member's_sign": {"agree": 2, "disagree": 0}, "on_each_pair's_order": {"agree": 1, "disagree": 0}, "mean_difference": -0.06, "mean_absolute_difference_as_percent_of_the_mean_size": 7.1, "mean_absolute_difference_in_changes_between_members_as_percent_of_their_mean_size": 0.0}}}]}